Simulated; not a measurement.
{"material": "amorphous Al₈₅Ge₁₀La₅ oxide", "family": "optical oxide films and glasses", "design": {"base": "Al", "second": "La", "second_percent": 5, "third": "Ge", "third_percent": 10, "fourth": null, "fourth_percent": 0}, "nominal_atomic_percent": {"Al": 33.33, "Ge": 3.92, "La": 1.96, "O": 60.78}, "method": "One cell of this glass, which learned potentials quenched from the melt and DFT then relaxed. One cell's values scatter about the glass's. Springs kept the hot anions from pairing. So fast a quench leaves more disorder than a real glass has, and the composition may really crystallise or unmix. VASP then calculated the cells in r²SCAN+rVV10 at one k-point, without spin. A cell counts as relaxed if no force is over 0.15 eV/Å. A learned potential proposes how the ions follow a strain or a field, and directions in which it slides are pinned. That can leave one cell's modulus a fifth too high. The moduli are Voigt's averages, an upper bound. Neighbours are counted within 1.32 times the cation's usual distance to its three nearest anions, and their means are over the cations. The mean bond length averages each kind of bond's median. The formation energy is from the elements' crystals and molecules, whose runs had their own cutoff and k-meshes, with no correction. The electrons' responses are plain r²SCAN's. The spectrum is of independent electrons on a finer mesh, with the empty bands raised by HSE06's shift. Tauc's line is fitted where α is 30,000 to 200,000 per cm, and no gap is given where it ends well below the cells' lowest transitions. The index is at 633 nm, from ε∞ in a finite field, with that spectrum's dispersion.", "check_against_measurements": {"summary": "Against measurements on dense films and bulk glasses of oxides and oxynitrides, this method's mean error, and its root-mean-square error in a change, were: density 1% low and 5% (45 cases); Young's modulus 18% low and 21% (29 cases); index 1% high and 3% (34 cases); dielectric constant κ 3% low and 37% (76 cases); Tauc gap 13% low and 23% (31 cases, and 1 with no value). Over amorphous materials of all sorts, they were 1% high and 2% for 50 bond lengths, and 1% high and 13% for 53 coordination numbers. No formation energy or thermal conductivity was compared.", "properties": {"density": {"bar": "met", "least_change_taken_as_resolved": "12%"}, "Young's modulus": {"bar": "missed, with an error in a change of 21% (23% among films), against a bar of 11% and 64% for predicting no change", "least_change_taken_as_resolved": "26%"}, "refractive index": {"bar": "missed, with an error in a change of 4.1% among films, against a bar of 3.5% and 19% for predicting no change", "least_change_taken_as_resolved": "7%"}, "dielectric constant κ": {"bar": "missed, with an error in a change of 37% (45% among films), against a bar of 15% and 90% for predicting no change", "least_change_taken_as_resolved": "57%"}, "Tauc gap": {"bar": "missed, with an error in a change of 23%, against a bar of 9% and 39% for predicting no change", "least_change_taken_as_resolved": "26%"}, "mean bond length": {"bar": "missed, with an error in a change of 2.7% among films, against a bar of 2% and 22% for predicting no change", "least_change_taken_as_resolved": "4%"}, "mean coordination number": {"bar": "missed, with an error in a change of 13% (15% among films), against a bar of 10% and 69% for predicting no change", "least_change_taken_as_resolved": "17%"}}}, "atoms_in_the_cell": {"Al": 34, "Ge": 4, "La": 2, "O": 62}, "density_g_per_cm3": 3.641, "youngs_modulus_gpa": 152.304, "mean_coordination": 4.725, "mean_bond_length_angstrom": 1.856, "formation_energy_ev_per_atom": -3.089, "static_dielectric_constant": 8.845, "refractive_index": 1.723, "tauc_gap_ev": 5.545, "bulk_modulus_gpa": 127.651, "shear_modulus_gpa": 58.527, "electronic_dielectric_constant": 2.923, "hse06_gap_between_levels_at_gamma_ev": 5.235, "failures": [], "structure_from_the_learned_potential": {"cubic_cell_side_angstrom": 10.416, "positions_angstrom": {"Al": [[2.288, 9.818, 7.338], [9.836, 6.119, 8.843], [6.474, 9.146, 9.372], [9.038, 6.256, 5.819], [2.782, 4.264, 3.026], [4.641, 0.402, 1.174], [2.089, 4.954, 9.652], [1.025, 10.022, 4.435], [8.867, 7.648, 0.386], [6.582, 5.043, 6.081], [4.921, 0.902, 6.293], [9.671, 2.936, 7.904], [4.385, 3.164, 8.18], [5.111, 3.594, 1.027], [5.782, 6.663, 3.793], [3.267, 6.427, 1.481], [5.252, 2.577, 3.634], [7.775, 4.225, 2.821], [4.12, 4.375, 5.767], [6.063, 6.674, 0.818], [8.967, 2.36, 0.559], [7.79, 4.591, 10.031], [5.633, 9.932, 3.781], [8.174, 3.054, 5.283], [2.65, 9.478, 2.147], [1.871, 2.088, 6.512], [0.641, 1.804, 3.297], [9.988, 8.708, 6.829], [6.797, 8.468, 6.121], [8.689, 7.038, 2.934], [1.321, 5.057, 6.737], [0.109, 4.193, 1.909], [1.455, 8.456, 10.115], [6.26, 1.632, 9.356]], "Ge": [[8.735, 10.149, 2.435], [9.322, 10.4, 9.604], [0.85, 6.756, 3.848], [8.078, 0.32, 6.94]], "La": [[4.218, 7.068, 8.123], [1.844, 1.779, 10.246]], "O": [[8.612, 0.624, 0.869], [3.038, 0.024, 0.581], [9.847, 1.873, 9.38], [7.562, 0.504, 8.639], [4.605, 1.977, 1.948], [8.734, 4.142, 1.251], [2.356, 8.004, 1.194], [5.306, 4.561, 7.337], [3.24, 6.202, 10.074], [8.22, 8.949, 9.836], [0.504, 9.981, 10.278], [7.117, 10.33, 2.96], [8.881, 3.191, 3.718], [2.357, 6.001, 3.097], [4.433, 9.618, 2.514], [1.18, 1.371, 5.063], [9.819, 0.361, 3.676], [8.396, 4.589, 6.119], [1.072, 5.626, 8.368], [7.556, 7.191, 1.561], [8.485, 9.203, 6.04], [6.237, 3.571, 2.478], [6.079, 8.555, 7.737], [3.79, 10.0, 6.523], [1.5, 8.418, 3.683], [5.945, 8.316, 4.513], [1.864, 1.009, 7.901], [0.476, 5.73, 5.331], [4.984, 1.034, 4.479], [3.556, 2.719, 6.49], [9.721, 10.119, 7.87], [6.433, 3.284, 5.12], [4.934, 6.721, 2.217], [2.792, 3.583, 8.865], [0.001, 2.279, 1.612], [8.283, 6.293, 9.769], [1.052, 9.262, 6.102], [9.677, 7.068, 7.307], [4.914, 2.738, 9.891], [0.681, 3.377, 6.915], [8.72, 1.97, 6.611], [5.797, 0.15, 10.288], [1.778, 0.381, 2.918], [5.197, 5.675, 5.082], [7.449, 5.828, 3.573], [6.545, 0.065, 6.06], [9.11, 4.365, 8.723], [5.464, 1.764, 7.756], [2.316, 8.545, 8.558], [7.476, 2.77, 10.043], [3.896, 3.626, 4.151], [6.146, 5.0, 0.263], [10.144, 5.93, 2.592], [1.04, 4.376, 0.46], [7.291, 6.732, 6.17], [0.068, 7.335, 10.071], [5.533, 7.81, 10.061], [1.232, 3.533, 3.218], [2.947, 5.474, 6.438], [9.399, 8.559, 2.015], [9.459, 7.436, 4.484], [3.628, 4.5, 1.516]]}}, "structure_relaxed_by_dft": {"cubic_cell_side_angstrom": 10.416, "positions_angstrom": {"Al": [[2.291, 9.816, 7.333], [9.83, 6.116, 8.842], [6.479, 9.154, 9.372], [9.041, 6.257, 5.814], [2.784, 4.271, 3.031], [4.633, 0.394, 1.179], [2.088, 4.955, 9.646], [1.025, 10.036, 4.433], [8.866, 7.642, 0.385], [6.592, 5.049, 6.085], [4.927, 0.901, 6.294], [9.678, 2.937, 7.903], [4.388, 3.162, 8.186], [5.114, 3.592, 1.03], [5.785, 6.661, 3.79], [3.265, 6.425, 1.479], [5.254, 2.58, 3.639], [7.777, 4.226, 2.82], [4.13, 4.373, 5.768], [6.063, 6.672, 0.816], [8.97, 2.361, 0.551], [7.787, 4.589, 10.027], [5.619, 9.926, 3.784], [8.176, 3.051, 5.287], [2.629, 9.468, 2.157], [1.878, 2.093, 6.513], [0.637, 1.813, 3.298], [9.992, 8.705, 6.825], [6.796, 8.472, 6.119], [8.69, 7.04, 2.934], [1.327, 5.063, 6.734], [0.107, 4.199, 1.906], [1.449, 8.455, 10.117], [6.259, 1.629, 9.359]], "Ge": [[8.734, 10.146, 2.437], [9.317, 10.401, 9.61], [0.847, 6.766, 3.842], [8.085, 0.312, 6.942]], "La": [[4.226, 7.078, 8.129], [1.841, 1.774, 10.243]], "O": [[8.609, 0.633, 0.878], [3.031, 0.015, 0.578], [9.844, 1.869, 9.376], [7.558, 0.496, 8.647], [4.617, 1.971, 1.951], [8.73, 4.143, 1.249], [2.348, 7.997, 1.191], [5.317, 4.553, 7.34], [3.246, 6.199, 10.072], [8.215, 8.949, 9.851], [0.501, 9.978, 10.287], [7.108, 10.311, 2.962], [8.88, 3.188, 3.716], [2.355, 6.006, 3.096], [4.412, 9.621, 2.526], [1.187, 1.38, 5.065], [9.818, 0.365, 3.679], [8.403, 4.59, 6.115], [1.069, 5.624, 8.366], [7.558, 7.184, 1.561], [8.487, 9.194, 6.033], [6.236, 3.578, 2.48], [6.081, 8.553, 7.739], [3.791, 10.002, 6.519], [1.512, 8.436, 3.674], [5.936, 8.313, 4.515], [1.862, 1.007, 7.897], [0.479, 5.732, 5.329], [4.991, 1.037, 4.483], [3.564, 2.718, 6.492], [9.716, 10.111, 7.869], [6.433, 3.285, 5.116], [4.936, 6.717, 2.216], [2.795, 3.581, 8.868], [10.416, 2.287, 1.609], [8.271, 6.294, 9.762], [1.055, 9.267, 6.095], [9.675, 7.067, 7.305], [4.913, 2.735, 9.895], [0.692, 3.38, 6.919], [8.723, 1.977, 6.621], [5.784, 0.148, 10.288], [1.773, 0.396, 2.909], [5.207, 5.666, 5.078], [7.452, 5.827, 3.575], [6.545, 0.057, 6.07], [9.119, 4.362, 8.73], [5.464, 1.76, 7.758], [2.305, 8.547, 8.556], [7.474, 2.769, 10.041], [3.895, 3.626, 4.155], [6.143, 4.998, 0.263], [10.141, 5.929, 2.584], [1.04, 4.392, 0.46], [7.296, 6.736, 6.165], [0.064, 7.331, 10.067], [5.539, 7.818, 10.068], [1.233, 3.539, 3.213], [2.956, 5.471, 6.44], [9.399, 8.556, 2.009], [9.467, 7.44, 4.479], [3.63, 4.498, 1.519]]}}, "run_times": ["melt and quench on the learned potential PET-MAD-S 1.6 (with VASP's single points, to correct its pressure), 6 runs (102 atoms): 8,475 to 8,692 s each on 4 vCPUs (AMD EPYC).", "r²SCAN+rVV10 relaxation in VASP, 6 runs (102 atoms): 440 to 662 s each on 16 vCPUs (AMD EPYC).", "r²SCAN response to a field in VASP, 4 runs (102 atoms): 1,467 to 1,850 s each on 16 vCPUs (AMD EPYC).", "r²SCAN+rVV10 force constants in VASP, 4 runs (102 atoms): 734 to 1,517 s each on 16 vCPUs (AMD EPYC).", "r²SCAN+rVV10 elastic constants in VASP, 6 runs (102 atoms): 954 to 2,799 s each on 16 vCPUs (AMD EPYC).", "HSE06 levels in VASP, 4 runs (102 atoms): 139 to 332 s each on 16 vCPUs (AMD EPYC, Intel Xeon).", "r²SCAN optical spectrum in VASP, 4 runs (102 atoms): 647 to 850 s each on 16 vCPUs (AMD EPYC)."]}